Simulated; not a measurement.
{"step": "Hf(NH)F3* → HfNF3* + H*", "face": "HfN(100)", "about": "Part of a network of reactions for the thermal atomic layer deposition of HfN on itself. The slab was cut from the crystal at rev-vdW-DF2's lattice (a = 4.529 Å), and is 6.9 Å thick, with its lowest 50% of atoms held and Hf and N outermost. In rev-vdW-DF2 it had the lowest surface energy of 6 endings with the film's own formula, of 6 low-index faces that aren't polar, each in its smallest cell. In rev-vdW-DF2's tests of this slab with Cl, CO and an adatom, a finer k-mesh than the energies' moved an energy of adsorption by up to 0.02 eV (1.1%), a wider cell (where the site was the same) by 0.01 eV (0.6%), and more held layers by 0.07 eV (3.0%), where the percentages are of those energies' mean size. Its low work function can bring the program's warning of density in the vacuum, but 7.5 Å more vacuum moved the energies of NH₃, NH₂ and Br by at most 0.001 eV (0.1% of their binding). Vibrations are taken on a rigid slab, so by the reduced mass the stretch of a bond to one of its N, other than H's, can be a quarter or more too low.", "method": "Plane-wave PAW DFT in our DFT code. rev-vdW-DF2 made the structures and vibrations, from starts that learned potentials proposed, and r²SCAN+rVV10, optB88-vdW and RPBE are single points on those structures. optB88-vdW is close kin to rev-vdW-DF2, so their agreement shows little, and RPBE has no dispersion, so it binds large fragments too weakly. A star marks what is adsorbed. Each fragment is alone in its cell on a clean face, where a film that grows is crowded and rough. Energies are electronic, with no zero-point energy unless they say so. The slab is Hf40N40, with its lowest 40 atoms held, in a cell of 1.03 nm² by 25 Å, with a dipole correction. Its k-mesh is 2×2 shifted for structures and 3×3 for energies, which are extrapolated from a Gaussian smearing of 0.2 eV. Each energy had a search for lower electronic states. rev-vdW-DF2's also tested for a magnet, and the other methods have spin only where it found one. Wavenumbers are with the slab held still, so by the reduced mass the stretch of a bond to one of its atoms is too low, by up to about half where that atom is much the lighter. Reactants and products are each at their lowest found, and apart, from runs that aren't among those timed here. Atoms count as bonded within 1.22 times the sum of their covalent radii plus 0.1 Å, and hollows of different stacking aren't told apart.", "search": "The learned potential PET-MAD began 18 scans and 40 guesses with the bonds half made, and refined the lowest, which it also tried at 24 other places. Another learned potential climbed from 32 copies of the lowest tops. DFT tried 3 of the lowest paths, and a lower one may exist. Moves between sites and conformers are taken to be faster than the step. One calculator jumped between all these structures, which is the likely cause of any warning on its trajectory's energy.", "known_errors": ["Against 15 barriers of small molecules on Ru, Rh, Ir and NiAl, derived from measurements (three are those of functionals that match molecular beams, one of them RPBE), the mean absolute error was 0.41 eV (46% of the mean size) in rev-vdW-DF2, 0.50 (55%) in r²SCAN+rVV10, 0.35 (39%) in optB88-vdW and 0.16 (18%) in RPBE. On average rev-vdW-DF2 put the 7 from the gas 0.56 eV (77%) too low, the 5 splittings on the surface 0.29 eV (31%) too low and the 3 recombinations 0.28 eV (22%) too high. In rev-vdW-DF2, 29 differences between them of over 0.2 eV (0.87 on average) were 58% off, and 86% had the right sign. So rev-vdW-DF2 missed our pass mark (0.2 eV and 25%, with differences under 50% off and 85% right in sign). RPBE met it. Trends between faces are barely tested. No measured case had a halogen, a precursor or a large ligand, or was on Mo or a silicide.", "In all 26 whole reactions that were checked against tabulated enthalpies (of metal halides, carbonyls and RuO₄), all four methods put the way from the gaseous precursor to the film too far uphill, by a mean 1.6 to 1.9 eV a molecule (47% to 57% of the mean size). Their spread doesn't show this error, and how it's shared among the steps is unknown.", "A random 162 steps were searched again on PET-MAD alone, about three times as hard and from another seed. In rev-vdW-DF2 its top was over 0.1 eV lower (about 14% of a typical barrier) in 24, and that much higher in 11. Only 10 of the lower ones were converged saddles that lead to the products, and those were at most 0.5 eV lower.", "As a test of the program alone, VASP made r²SCAN+rVV10 single points on the same structures for 1099 steps of smaller fragments without spin. Its barriers differed from our DFT code's by a mean 0.004 eV (0.6% of their mean size), and by at most 0.03."], "outcome": "The top is a saddle that was converged on DFT's forces, with a negative curvature along its mode. DFT relaxations from its two sides gave the structures before and after it. Those could stop at 0.05 eV/Å, so either may be a shelf and no true minimum.", "top_above_the_reactants_eV": {"rev-vdW-DF2": 1.53, "r²SCAN+rVV10": 1.49, "optB88-vdW": 1.49, "RPBE": 1.25, "range": "0.28 eV, 19% of their mean size (0.04 eV without RPBE)"}, "reaction_energy_eV": {"rev-vdW-DF2": 0.25, "r²SCAN+rVV10": -0.03, "optB88-vdW": 0.09, "RPBE": 0.1, "range": "0.28 eV, 238% of their mean size (0.28 eV without RPBE)", "signs": "too near zero to tell"}, "rates": {"about": "By transition-state theory, at kT/h over the highest in free energy of the top and the two sides, with no tunnelling, diffusion or count of equivalent paths. Where two fragments meet, a constant is per site, and is to be multiplied by both coverages. The adsorbate's atoms vibrate harmonically on a rigid slab, with imaginary modes and those under 50 cm⁻¹ raised to that, which understates the entropy of what is loosely bound.", "°C": [200, 300, 400], "forward": {"rev-vdW-DF2_zero_point_change_to_the_top_eV": -0.12, "rev-vdW-DF2_prefactor_over_the_top_at_300_°C_per_s": "3.0e+13", "log10_rate_constant_per_s": {"rev-vdW-DF2": [-1.5, 1.1, 3.0], "r²SCAN+rVV10": [-1.1, 1.5, 3.3], "optB88-vdW": [-1.1, 1.5, 3.3], "RPBE": [1.4, 3.5, 5.0], "range": [2.9, 2.4, 2.0], "range_without_RPBE": [0.4, 0.4, 0.3]}}, "backward": {"rev-vdW-DF2_zero_point_change_to_the_top_eV": -0.02, "rev-vdW-DF2_prefactor_over_the_top_at_300_°C_per_s": "4.5e+13", "log10_rate_constant_per_s": {"rev-vdW-DF2": [0.1, 2.5, 4.2], "r²SCAN+rVV10": [-2.3, 0.5, 2.5], "optB88-vdW": [-1.2, 1.5, 3.3], "RPBE": [1.5, 3.7, 5.2], "range": [3.8, 3.2, 2.7], "range_without_RPBE": [2.4, 2.0, 1.7]}}}, "in_rev-vdW-DF2": {"apart": {"Hf(NH)F3*": "Hf to 4 Hf and 1 N; F to 1 Hf (×3); N to 1 Hf", "HfNF3*": "Hf to 4 Hf and 1 N; F to 1 Hf (×3); N to 1 Hf", "H*": "H to 1 Hf"}, "along_the_path": {"before": {"eV_against_the_top_on_the_structures_mesh": -1.16, "parting_N5–H6_Å": 1.02, "bonded": "Hf to 4 Hf and 1 N; F to 1 Hf (×2); N to 1 Hf"}, "top": {"eV_against_the_top_on_the_structures_mesh": 0.0, "parting_N5–H6_Å": 1.4, "bonded": "Hf to 4 Hf and 1 N; F to 1 Hf (×2); N to 1 Hf"}, "after": {"eV_against_the_top_on_the_structures_mesh": -1.68, "parting_N5–H6_Å": 2.89, "bonded": "Hf to 4 Hf and 1 N; F to 1 Hf (×2); N to 1 Hf; H to 1 Hf"}}, "at_the_top": {"bonds_to_the_slab_Å": {"Hf1–N(s)": [2.51], "Hf1–Hf(s)": [3.25, 3.32, 3.45, 3.48], "F2–Hf(s)": [2.13], "F3–Hf(s)": [2.08], "N5–Hf(s)": [2.02]}, "own_bonds_Å": {"Hf1–F2": 2.14, "Hf1–F3": 2.22, "Hf1–F4": 1.92, "Hf1–N5": 1.97, "Hf1–H6": 1.96}, "bader_charge_e": -1.56, "bader_charges_e": {"Hf1": 2.23, "F2": -0.77, "F3": -0.78, "F4": -0.71, "N5": -1.34, "H6": -0.19}, "work_function_eV": {"clean": 2.87, "with_it": 4.55}, "d_band_centre_of_the_bonded_atoms_when_clean_eV": 1.44, "largest_move_of_a_slab_atom_Å": 0.32, "wavenumbers_cm-1": "1334i 57 76 96 106 134 147 192 233 304 347 358 405 567 609 720 859 1510", "structure_Å": "Hf1 0.00 0.00 2.48; F2 1.82 -1.07 2.07; F3 -0.83 -2.01 2.05; F4 -0.55 -0.07 4.31; N5 0.61 1.83 2.11; H6 -0.76 1.69 1.86; Hf(s) 1.12 2.00 0.17; Hf(s) 2.13 -1.14 -0.03; Hf(s) -2.00 0.93 0.00; Hf(s) -0.97 -2.18 -0.01; N(s) 0.09 -0.13 -0.03"}}, "run_times": ["a search for a fragment's poses with the learned potential PET-MAD (86 atoms): 404 s on 16 vCPUs (AMD EPYC).", "a search for a step's saddles with the learned potential PET-MAD (86 atoms): 710 s on 16 vCPUs (AMD EPYC).", "rev-vdW-DF2 search for a saddle and its ends in our DFT code, with the learned potential PET-MAD choosing the steps, 2 runs (86 atoms): 1,036 to 1,357 s each on 16 vCPUs (Intel Xeon).", "rev-vdW-DF2 relaxation of a slab in our DFT code (80 atoms): 41 s on 16 vCPUs (AMD EPYC).", "rev-vdW-DF2 single point on a slab in our DFT code, with a search for lower electronic states, 3 runs (80 to 86 atoms): 50 to 662 s each on 16 vCPUs (AMD EPYC, Intel Xeon).", "r²SCAN+rVV10 single point on a slab in our DFT code, with a search for lower electronic states, 2 runs (80 to 86 atoms): 185 to 379 s each on 16 vCPUs (AMD EPYC, Intel Xeon).", "optB88-vdW single point on a slab in our DFT code, with a search for lower electronic states, 2 runs (80 to 86 atoms): 68 to 160 s each on 16 vCPUs (AMD EPYC, Intel Xeon).", "RPBE single point on a slab in our DFT code, with a search for lower electronic states, 2 runs (80 to 86 atoms): 60 to 104 s each on 16 vCPUs (AMD EPYC, Intel Xeon).", "searches for saddles and their ends with a learned potential, and not DFT (86 atoms): 16 s on one shared H100.", "rev-vdW-DF2 force constants of an adsorbate by finite differences in our DFT code (86 atoms): 778 s on 16 vCPUs (Intel Xeon)."]}